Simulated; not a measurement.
{"material": "amorphous SiO₂/largely crystalline HfO₂ with an oxide layer of 75% Dy and 25% Ca", "family": "dipole layers between amorphous silica and largely crystalline hafnia", "design": {"dopant": "Ca", "codopant": "Dy", "share": 75}, "added_cations_1e14_per_cm2": {"Ca": 1.81, "Dy": 5.44}, "method": "Learned potentials made this structure. NEP89 quenched the two films, and PET-MAD relaxed them, and then, with every mass set to 25 u, melted the middle of the stack at 5000 K, held it at 3200 K for 4.5 ps, cooled it to 1400 K in 9 ps and then to 100 K, and relaxed it. r²SCAN in our DFT code at 500 eV (PAW, Γ point, dipole correction) then relaxed it for up to 12 steps, towards 0.12 eV/Å. Atoms tagged 0 stayed where the potentials put them, and those tagged 2 moved as one body. The undoped stacks' and crystalline oxides' values were calculated beforehand in our DFT code, with the same PAW files. A threshold shift is the vacuum step of a blank, which is the same stack with a layer of HfO₂, less this stack's. The learned potential is poor for open 4f shells, so it melted Y in place of Dy, and only the DFT relaxation tells the two apart. There Dy is trivalent, with its 4f electrons held in the core, so their levels are left out of the gap.", "check_against_measurements": {"summary": "This method missed its check against measured shifts twice. At first, against the stack with no layer, only three of La, Al, Y, Mg and Sc had the right sign, where four were asked. The blank was brought in after that, and Ti, Ta, Sr and three lanthanides were tried, the last with Y standing in for them in the melt. Differences between layers were then 0.32 V off (root mean square), where 0.25 was allowed and predicting no change gives 0.44. Against the blank, ten of the 11 shifts were too negative, and two of the three measured as positive weren't reproduced. The most negative shift was about twice the largest reported for it, and for the four new elements with negative measured shifts, differences were no better than predicting none. So the check supports a large change's direction, and not its size. Most measured doses are unknown, and two values are inferred from abstracts. The other elements, and the gap, thickness and energy, are unchecked.", "properties": {"threshold shift": {"bar": "missed, with differences between layers 0.32 V off, where 0.25 was allowed and predicting no change gives 0.44, and two of three measured positive shifts not reproduced", "least_change_taken_as_resolved": "0.75 V"}}}, "limits": "There is no silicon channel, gate metal or fixed charge, and the layer was put at the interface by hand. The potentials have no explicit long-range electrostatics. PET-MAD's energies favour large dipoles more than r²SCAN's do, so it probably exaggerates differences between layers. The slab's free faces can set its gap. The melt's height is fixed by an assumed volume for each oxide, which the added thickness mostly repeats.", "caution": "Some of these results are doubtful; see the notes after them.", "zero_of_the_shifts": "The blank only adds HfO₂ to HfO₂, which should shift nothing, yet its vacuum step lies 0.26 ± 0.05 V from that of the stack with no layer, for an unknown cause. So the zero of these shifts is unsure by about that much, and those from the blank were mostly more negative than the measured ones.", "cells": 128, "threshold_shift_V": {"mean": -0.595, "standard_error": 0.078}, "added_thickness_angstrom": {"mean": 2.424, "standard_error": 0.024}, "slab_gap_r2SCAN_plus_HSE06_opening_eV": {"mean": 4.92, "standard_error": 0.045}, "energy_per_cation_from_crystalline_oxide_eV": {"mean": -0.19, "standard_error": 0.035}, "single_cells_shifts_V": [-0.22, -1.84, 0.97, -0.81, -0.76, -0.16, -1.56, -1.5, -0.35, 0.48, -0.96, -2.72, -2.53, -0.73, 0.36, -0.41, -1.61, -1.41, -0.21, 0.01, -2.24, -0.52, -0.22, 0.28, 1.28, 0.43, -1.2, -0.85, -1.12, -0.46, 0.01, -2.12, -1.36, -0.09, -0.8, -1.16, -0.77, -0.91, -1.45, 0.37, -0.48, 1.73, -1.21, -1.3, 0.27, -1.33, 0.98, 0.75, -0.53, -0.24, -1.31, -1.04, -1.55, 1.38, -2.35, -1.59, 0.06, 0.64, -1.65, 0.1, -0.74, -1.04, -0.64, -0.94, 0.76, -0.08, -1.08, 0.2, -1.02, -0.32, 0.01, -0.38, 1.35, 0.71, -0.77, -0.89, -1.72, -1.03, -0.51, -0.85, -0.69, -0.56, 0.22, -1.06, -0.76, -1.68, -1.05, 1.06, -0.52, -0.65, -2.67, -1.18, 1.71, -0.87, -1.03, -0.26, -1.45, -0.38, -1.23, -0.68, -1.44, -0.94, -1.07, 0.13, -0.5, -0.38, -2.02, -0.02, -0.69, -0.69, -1.0, -0.46, -0.33, -1.94, 0.43, -0.44, -0.96, -1.36, -0.38, -0.04, 1.38, -0.91, 0.12, -0.27, -0.91, -0.45, -0.25, -0.49], "report": "Means over 128 cells, each ± its standard error. Learned potentials melted, quenched and relaxed them, and r²SCAN relaxed their middles further.\nThreshold shift from the blank: −0.59 ± 0.08 V. Single cells scatter by 0.88 V, with quartiles of −1.09, −0.68 and −0.09 V.\nThat is a dipole of −0.22 ± 0.03 D for each added cation, counted positive where the hafnia's side is positive.\nFrom the stack with no layer, the shift would be −0.33 ± 0.08 V. The check against measurements didn't settle which zero is better.\nFormal ionic charges on the same atoms, with no electronic screening, would give −0.54 ± 0.32 V from the blank.\nIn 4 of the cells, HSE06 at fixed atoms moves the shift by −0.02 ± 0.03 V. That isn't included.\nNo measured shift was compared for Ca.\nMeasured with Dy alone, in other stacks: about −0.25 V from a 1 nm cap, of which an unknown share reached the interface (Van Elshocht et al., Journal of Vacuum Science and Technology B 27, 209, 2009).\nCa: effective coordination number 4.8, with Ca–O bonds of 2.35 Å. Of its oxygens, 56% also bind Si and 48% Hf. Its depths have a standard deviation of 2.4 Å.\nDy: effective coordination number 5.2, with Dy–O bonds of 2.26 Å. Of its oxygens, 47% also bind Si and 58% Hf. Its depths have a standard deviation of 1.9 Å.\nAgainst the stack with no layer, Si–O–Si bridges change by −2.6 ± 0.2 a cell, and oxygens on just one Si by +5.3 ± 0.4. Against the blank, whose HfO₂ itself opens about two bridges, they change by −0.6 ± 0.2 and +1.2 ± 0.4.\nThickness added to the stack with no layer: +2.42 ± 0.02 Å. The melt was held 2.55 Å taller, by an assumed 35.1 Å³ for each added cation with its oxygen, so this thickness mostly repeats an input.\nGap of the whole slab: 4.92 ± 0.05 eV, against 5.09 in the blank. It is r²SCAN's mean of 3.93 eV, plus the 0.99 eV that HSE06 adds in 4 of the cells.\nIn r²SCAN the highest filled state lies 95% on O, with 30% in the two unmelted outer layers. In r²SCAN the lowest empty state lies 51% on O, 36% on Hf, 7% on Si, with 56% in the two unmelted outer layers. A state's shares are as our DFT code divides it among the atoms, and another division would give other shares.\nEnergy to take in a cation from CaO (space group 225, relaxed in r²SCAN in VASP) and Dy₂O₃ (space group 206, relaxed in r²SCAN in VASP): −0.19 ± 0.03 eV. It includes what the fast quench leaves in the glass.\nThe learned potential is poor for open 4f shells, so it melted Y in place of Dy, and only the DFT relaxation tells the two apart. There Dy is trivalent, with its 4f electrons held in the core, so their levels are left out of the gap.\nr²SCAN's root mean square force on the melted atoms was 0.20 eV/Å before it relaxed them. The largest force left in a cell has a median of 0.11 eV/Å, and is at most 3.32.", "notes_on_the_results": {"known_limit": "Where our DFT code holds a lanthanide's 4f shell in the core, it uses pslibrary's PAW files with an added f projector. That projector was set by agreement with VASP, so a repeat in VASP isn't wholly independent. "}, "run_times": ["melt and quench of 2 cells with the learned potential PET-MAD, 64 runs (163 atoms): 2,611 to 8,496 s each on 4 vCPUs (AMD EPYC, Intel Xeon).", "r²SCAN relaxation in our DFT code, 128 runs (163 atoms): 133 to 1,072 s each on 16 vCPUs (AMD EPYC, Intel Xeon).", "HSE06 single point in our DFT code, 4 runs (163 atoms): 507 to 1,267 s each on 16 vCPUs (AMD EPYC, Intel Xeon)."]}